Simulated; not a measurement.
{"formula": "Rb3Nb2AsSe11", "space_group": "Cc", "property": "relaxed structure and ground state", "method": {"name": "revPBE", "program": "dft", "in_general": "The crystal is relaxed with density functional theory in a plane-wave PAW code, using revPBE, a GGA functional, with spin. DFT starts from a learned potential's guess (PET-MAD or PET-OMat) where that lies near the starting structure, and from the starting structure too where the guess goes far. A few collinear magnetic orders are tried wherever a moment survives, and the relaxation keeps the starting symmetry unless such an order lowers it. All this is at 0 K, for perfectly ordered crystals, without zero-point energy, spin–orbit coupling, a Hubbard U or long-range dispersion forces."}, "structure": {"cell": {"a": 15.834, "b": 14.478, "c": 10.596, "beta": 96.88}, "sites": [["Rb", "4a", 0, 0.0703, 0], ["Rb", "4a", 0.1235, 0.409, 0.7545], ["Rb", "4a", 0.252, 0.0688, 0.6443], ["Nb", "4a", 0.2024, 0.2287, 0.2679], ["Nb", "4a", 0.3899, 0.2982, 0.0936], ["As", "4a", 0.466, 0.1613, 0.837], ["Se", "4a", 0.0316, 0.1627, 0.6746], ["Se", "4a", 0.1038, 0.2959, 0.0768], ["Se", "4a", 0.1176, 0.3414, 0.4121], ["Se", "4a", 0.141, 0.0864, 0.3233], ["Se", "4a", 0.222, 0.2042, 0.0254], ["Se", "4a", 0.3048, 0.4484, 0.0268], ["Se", "4a", 0.3038, 0.3977, 0.2405], ["Se", "4a", 0.3164, 0.2613, 0.4656], ["Se", "4a", 0.3676, 0.1789, 0.2934], ["Se", "4a", 0.4063, 0.3131, 0.848], ["Se", "4a", 0.4079, 0.1158, 0.0339]], "relaxed_in": "revPBE", "starting_structure": "a measured one from the Crystallography Open Database", "before_relaxation": {"space_group": "Cc", "cell": {"a": 15.111, "b": 13.242, "c": 10.041, "beta": 99.77}, "sites": [["Rb", "4a", 0, 0.0679, 0], ["Rb", "4a", 0.1149, 0.4234, 0.7541], ["Rb", "4a", 0.2502, 0.0785, 0.6734], ["Nb", "4a", 0.2013, 0.2259, 0.2726], ["Nb", "4a", 0.3851, 0.2929, 0.0881], ["As", "4a", 0.4683, 0.157, 0.822], ["Se", "4a", 0.0344, 0.1689, 0.6731], ["Se", "4a", 0.0906, 0.3072, 0.0764], ["Se", "4a", 0.1208, 0.3407, 0.4305], ["Se", "4a", 0.131, 0.0796, 0.3308], ["Se", "4a", 0.2054, 0.2043, 0.0143], ["Se", "4a", 0.2986, 0.4602, 0.025], ["Se", "4a", 0.3064, 0.4039, 0.2467], ["Se", "4a", 0.3319, 0.2492, 0.4788], ["Se", "4a", 0.3697, 0.1599, 0.2932], ["Se", "4a", 0.3976, 0.3171, 0.8299], ["Se", "4a", 0.4001, 0.0993, 0.0108]]}}, "values": {"volume_Å3_per_atom": 35.46, "density_g_per_cm3": 3.82, "formation_energy_eV_per_atom": -0.72, "band_gap_eV": 1.26, "least_direct_gap_eV": 1.32, "magnetic_order": "none"}, "measured": ["Measured at an unlisted temperature: a = 15.111 Å, b = 13.242 Å, c = 10.041 Å and β = 99.77° (Do and Kanatzidis, Journal of Alloys and Compounds 381, 41, 2004; COD 1536471). The relaxed volume is 21.8% larger. In the measured cell, the relaxed fractional coordinates put the farthest atom 0.33 Å from its measured place. One Rb atom's nearest As in the measured crystal lies at 3.93 Å, and in the relaxed one those two lie 4.57 Å apart. One Se atom's nearest Se in the measured crystal lies at 2.33 Å, and in the relaxed one those two lie 2.38 Å apart. Either the calculation or the measurement may be at fault, since published coordinates are often much less sure than the cell."], "notes_on_the_results": {"notes": ["Relaxed Rb₃Nb₂AsSe₁₁: space group Cc, 34 atoms in the primitive cell, 35.46 Å³ per atom, 3.82 g/cm³", "Neighbours: Rb1 has 10 Se at 3.60 to 4.25 Å [1 more Se at 4.47 Å]. Rb2 has 10 Se at 3.75 to 4.47 Å [2 more Se at 4.66 to 4.68 Å]. Rb3 has 7 Se at 3.54 to 4.25 Å and 1 As at 3.97 Å [4 more Se at 4.56 to 4.68 Å]. Nb1 and Nb2 have 7 Se at 2.37 to 3.00 Å [distorted NbSe₇ pentagonal bipyramid]. As has 3 Se (1 at 2.40, 1 at 2.44 and 1 at 2.47 Å) and 1 Rb at 3.97 Å. Se1 and Se4 have 1 Nb at 2.37 to 2.38 Å and 4 Rb at 3.54 to 3.91 Å. Se2 and Se8 have 1 Se at 2.40 to 2.41 Å, 1 Nb at 2.59 to 2.64 Å (Se–Se–Nb 64°) and 2 Rb at 3.59 to 3.83 Å. Se3 and Se11 have 1 As at 2.44 to 2.47 Å, 1 Nb at 2.70 to 2.74 Å (As–Se–Nb 90 to 110°) and 2 Rb at 3.75 to 3.99 Å. Se5 has 1 Se at 2.41 Å, 2 Nb at 2.65 and 3.00 Å and 3 Rb (1 at 4.00, 1 at 4.16 and 1 at 4.29 Å). Se6 has 1 Se at 2.38 Å, 1 Nb at 2.61 Å (Se–Se–Nb 63°) and 3 Rb (1 at 3.60, 1 at 3.86 and 1 at 4.47 Å). Se7 has 1 Se at 2.38 Å, 2 Nb at 2.62 and 2.96 Å and 2 Rb at 3.92 and 4.01 Å. Se9 has 1 Se at 2.40 Å, 2 Nb at 2.70 and 2.79 Å and 2 Rb at 4.25 and 4.31 Å. Se10 has 1 As at 2.40 Å, 1 Nb at 2.66 Å (As–Se–Nb 93°) and 1 Rb at 4.25 Å. The shortest Nb–Nb distance is 3.81 Å.", "Formation energy: −0.720 eV per atom, from bcc Rb (space group Im-3m), bcc Nb (space group Im-3m), grey As (space group R-3m) and trigonal Se (space group P3_121).", "Magnetism: no moments survive from a start with parallel spins.", "Band gap (revPBE): 1.26 eV, indirect, from Γ to a point near k = (0.89, 0.06, −0.52). The least direct gap is 1.32 eV, at a point near k = (0.83, 0, −0.5). Here k is in the reciprocal axes of the conventional cell."]}, "run_times": {"this_calculation": ["The learned potential PET-MAD, first guess at the structure, which DFT may not use (34 atoms): 11 s on 4 vCPUs (AMD EPYC).", "revPBE single point (34 atoms, 12 k-points, spin-polarised): 18 s on 16 vCPUs (AMD EPYC).", "revPBE relaxation, 3 runs (34 atoms): from 27 s (36 k-points, 2 steps) to 75 s (12 k-points, 12 steps) on 16 vCPUs, summing to 2.5 min.", "revPBE single point with band energies, 3 runs (34 atoms, 12 k-points): from 34 s (bands at 30 k-points) to 96 s (bands at 35 k-points) on 16 vCPUs, summing to 3.7 min.", "Together these used 1.8 vCPU-hours."]}}